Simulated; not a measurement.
{"material": "amorphous B₂Ca₂O₅ on GaN", "family": "amorphous insulators on GaN and silicon carbide", "design": {"channel": "GaN", "host": "Ca", "guest": "B", "share": 0.5, "nitrogen": 0}, "what": "one cell of amorphous B₂Ca₂O₅", "formula": "Ca28B28O70", "method": "Quenched from the melt with the learned potential PET-MAD, which also gave the vibrations, and relaxed with its cell in r²SCAN (our DFT code). The gap with vibrations is from one snapshot, so its difference from the gap at rest is noisy. A gap is at Γ. It passes over one filled level for every 20 anions, and up to as many empty ones that are spread over fewer than ten atoms. The optical permittivity is from r²SCAN in VASP.", "check_against_measurements": {"summary": "Barriers for holes were compared with 18 photoemission values from three groups, mostly of simple oxides on GaN. A change of insulator within one group's values was 0.63 eV off, against 1.03 eV for predicting no change, but among the metal oxides alone it was hardly better than predicting no change. Barriers for electrons failed the same check (1.6 eV off, no better than no change), and oxynitrides, the interface's own dipole and the other properties are unchecked.", "properties": {"barrier for holes": {"bar": "missed, with an error in a change of 0.63 eV, where 0.5 was allowed and predicting no change gives 1.03", "least_change_taken_as_resolved": "0.65 eV"}}, "failed": {"barrier for electrons": "an error in a change of 1.63 eV, against a bar of 0.50 and 1.60 for predicting no change"}}, "known_limit": "Against 12 measured cases on GaN and SiC, ten of this method's conduction edges were within about 0.8 eV, as often high as low. MgO's was about 3 eV too low, and that of an oxide of Al and Ti 1.5 eV too high. So a change in the barrier for electrons between insulators was no better than predicting none.", "caveats": ["By our own rule, a cell is partly crystallised if its cations' strongest Bragg peak is over half a perfect crystal's. Glassy ones have 0.15 to 0.4 of it, and some lie between.", "The hybrid's gaps of these glasses can miss those of real films by about 2 eV either way. Silica's is 9.9 eV against a measured 8.9 (Afanas'ev and Stesmans, 2000), and MgO's barriers on GaN are 2.3 eV for holes and 0.1 for electrons, against a measured 1.2 and 2.8 (Supardan and colleagues, 2019)."], "quench_ps": 14.1, "partly_crystallised": false, "density_g_cm3": 2.231, "optical_permittivity_zz": 2.427, "gap_ev": {"r2scan": 4.199, "hse06": 5.248, "dielectric_dependent_pbe0": 7.474, "dielectric_dependent_pbe0_with_vibrations": 7.288}, "cations": {"B": {"anions_around": 2.964, "median_bond_angstrom": 1.377}, "Ca": {"anions_around": 5.679, "median_bond_angstrom": 2.37}}, "largest_force_left_ev_angstrom": 0.021, "structure_from_learned_potential": {"lattice_angstrom": [[12.476, 0.0, 0.0], [0.0, 12.476, 0.0], [0.0, 0.0, 12.476]], "sites_fractional": [["B", 0.4997, 0.6657, 0.1676], ["O", 0.6162, 0.4799, 0.4396], ["O", 0.8042, 0.6556, 0.777], ["O", 0.3283, 0.1593, 0.9175], ["O", 0.1004, 0.7979, 0.3826], ["B", 0.8458, 0.2906, 0.2155], ["Ca", 0.0936, 0.4512, 0.9383], ["Ca", 0.3722, 0.4906, 0.1674], ["O", 0.355, 0.2103, 0.2245], ["B", 0.3941, 0.8167, 0.448], ["Ca", 0.4759, 0.2783, 0.3381], ["O", 0.6087, 0.9035, 0.2623], ["O", 0.2478, 0.3334, 0.912], ["B", 0.6354, 0.1175, 0.3871], ["O", 0.9043, 0.9904, 0.054], ["B", 0.1865, 0.3292, 0.5854], ["B", 0.0295, 0.3108, 0.161], ["O", 0.7876, 0.2348, 0.2909], ["B", 0.8117, 0.2695, 0.6284], ["B", 0.6568, 0.9338, 0.653], ["B", 0.3536, 0.2133, 0.5574], ["B", 0.7762, 0.5614, 0.824], ["O", 0.0895, 0.639, 0.9815], ["Ca", 0.2543, 0.6556, 0.9088], ["Ca", 0.7286, 0.347, 0.4451], ["O", 0.9497, 0.8888, 0.2073], ["O", 0.3335, 0.9268, 0.7436], ["B", 0.1859, 0.4843, 0.7051], ["Ca", 0.0309, 0.9828, 0.3311], ["O", 0.7316, 0.6991, 0.9868], ["B", 0.5572, 0.9981, 0.2377], ["O", 0.6055, 0.6921, 0.5084], ["Ca", 0.6661, 0.6407, 0.3432], ["O", 0.2851, 0.2835, 0.6155], ["O", 0.8134, 0.2038, 0.7176], ["O", 0.3017, 0.8465, 0.9149], ["O", 0.5986, 0.687, 0.1186], ["Ca", 0.3424, 0.0486, 0.2985], ["B", 0.906, 0.967, 0.9432], ["O", 0.7337, 0.3519, 0.6317], ["Ca", 0.3965, 0.2678, 0.778], ["O", 0.679, 0.5116, 0.7982], ["O", 0.3597, 0.9151, 0.4224], ["Ca", 0.4218, 0.8684, 0.052], ["B", 0.8423, 0.4722, 0.2897], ["O", 0.0674, 0.326, 0.0623], ["O", 0.2734, 0.523, 0.6422], ["O", 0.0824, 0.9507, 0.7108], ["O", 0.6223, 0.823, 0.647], ["O", 0.4306, 0.1718, 0.6247], ["O", 0.4014, 0.6997, 0.133], ["O", 0.1546, 0.5375, 0.7913], ["B", 0.331, 0.837, 0.807], ["Ca", 0.2001, 0.0009, 0.8678], ["O", 0.1391, 0.3922, 0.6654], ["O", 0.5713, 0.2982, 0.1724], ["O", 0.4533, 0.5557, 0.6124], ["O", 0.4133, 0.3687, 0.01], ["Ca", 0.5362, 0.4439, 0.8834], ["O", 0.3445, 0.1888, 0.4528], ["Ca", 0.9383, 0.7194, 0.2625], ["O", 0.9247, 0.1187, 0.3562], ["Ca", 0.6395, 0.5359, 0.6123], ["B", 0.8747, 0.9323, 0.1441], ["Ca", 0.4493, 0.5478, 0.423], ["O", 0.1407, 0.1784, 0.8836], ["Ca", 0.6138, 0.1869, 0.6495], ["Ca", 0.4163, 0.9895, 0.5963], ["O", 0.3558, 0.7206, 0.4143], ["B", 0.2357, 0.2183, 0.9093], ["O", 0.8161, 0.5743, 0.2659], ["O", 0.6548, 0.4173, 0.0326], ["O", 0.2725, 0.4957, 0.0048], ["O", 0.1147, 0.6732, 0.1736], ["O", 0.942, 0.6471, 0.0951], ["O", 0.3618, 0.4237, 0.3278], ["O", 0.3422, 0.7339, 0.7697], ["Ca", 0.7868, 0.5526, 0.0777], ["O", 0.4626, 0.8152, 0.543], ["B", 0.7163, 0.8724, 0.2461], ["B", 0.1975, 0.9924, 0.1478], ["B", 0.0536, 0.6527, 0.086], ["Ca", 0.4311, 0.1864, 0.0753], ["O", 0.5066, 0.5952, 0.251], ["O", 0.844, 0.5083, 0.8967], ["O", 0.5754, 0.8076, 0.9659], ["B", 0.0946, 0.9039, 0.6197], ["Ca", 0.9207, 0.6964, 0.9161], ["O", 0.821, 0.3984, 0.2017], ["B", 0.8217, 0.1368, 0.343], ["O", 0.7604, 0.7896, 0.2966], ["O", 0.6121, 0.2021, 0.4504], ["B", 0.3141, 0.3995, 0.9755], ["O", 0.7666, 0.9327, 0.1667], ["O", 0.0457, 0.9287, 0.5176], ["O", 0.8777, 0.4333, 0.3823], ["B", 0.6147, 0.3589, 0.1053], ["Ca", 0.2342, 0.2967, 0.3282], ["O", 0.4009, 0.4524, 0.768], ["B", 0.5668, 0.7742, 0.5633], ["O", 0.1431, 0.3108, 0.4906], ["O", 0.7376, 0.0747, 0.3779], ["Ca", 0.2472, 0.7617, 0.2566], ["O", 0.5547, 0.0794, 0.3191], ["O", 0.1648, 0.0482, 0.2398], ["Ca", 0.7141, 0.8081, 0.8294], ["O", 0.944, 0.0521, 0.8865], ["Ca", 0.0282, 0.1386, 0.023], ["Ca", 0.985, 0.2909, 0.417], ["Ca", 0.7466, 0.3393, 0.8219], ["O", 0.7475, 0.9486, 0.7097], ["B", 0.3816, 0.5071, 0.6774], ["O", 0.2787, 0.9164, 0.167], ["O", 0.1526, 0.8092, 0.5797], ["B", 0.6344, 0.736, 0.0205], ["B", 0.1014, 0.835, 0.4805], ["O", 0.9281, 0.247, 0.1604], ["O", 0.8775, 0.8713, 0.9015], ["O", 0.5932, 0.0109, 0.6129], ["Ca", 0.9022, 0.0402, 0.7182], ["O", 0.1605, 0.0158, 0.0487], ["O", 0.0712, 0.3321, 0.2571], ["O", 0.5743, 0.2839, 0.8092], ["O", 0.8651, 0.249, 0.538], ["O", 0.4918, 0.0148, 0.154], ["Ca", 0.3084, 0.7004, 0.6052]]}, "structure_after_r2scan": {"lattice_angstrom": [[12.56, -0.108, -0.504], [-0.108, 12.426, -0.274], [-0.504, -0.274, 12.162]], "sites_fractional": [["B", 0.4949, 0.6465, 0.14], ["O", 0.5984, 0.4652, 0.4248], ["O", 0.8163, 0.6583, 0.7866], ["O", 0.317, 0.1504, 0.8936], ["O", 0.0787, 0.7994, 0.3894], ["B", 0.8477, 0.2924, 0.2144], ["Ca", 0.0924, 0.4475, 0.9276], ["Ca", 0.3074, 0.5473, 0.184], ["O", 0.3517, 0.2105, 0.2155], ["B", 0.3875, 0.8164, 0.4503], ["Ca", 0.4779, 0.312, 0.3294], ["O", 0.5955, 0.898, 0.2299], ["O", 0.2359, 0.3234, 0.899], ["B", 0.6354, 0.1203, 0.3773], ["O", 0.9018, 0.0079, 0.075], ["B", 0.198, 0.3234, 0.5757], ["B", 0.02, 0.3188, 0.1591], ["O", 0.7916, 0.2385, 0.2878], ["B", 0.8098, 0.2779, 0.6339], ["B", 0.6628, 0.9327, 0.664], ["B", 0.3637, 0.2186, 0.5526], ["B", 0.7863, 0.5643, 0.8284], ["O", 0.102, 0.6322, 0.9902], ["Ca", 0.2726, 0.6444, 0.9209], ["Ca", 0.7288, 0.3497, 0.4435], ["O", 0.9396, 0.8951, 0.2235], ["O", 0.3206, 0.8933, 0.721], ["B", 0.1902, 0.4864, 0.6968], ["Ca", 0.036, 0.9952, 0.3462], ["O", 0.7483, 0.686, 0.0051], ["B", 0.558, 0.0011, 0.2109], ["O", 0.6002, 0.6849, 0.5024], ["Ca", 0.655, 0.638, 0.3287], ["O", 0.3021, 0.295, 0.6095], ["O", 0.8065, 0.2112, 0.7218], ["O", 0.3108, 0.8494, 0.9107], ["O", 0.6004, 0.6475, 0.1062], ["Ca", 0.3587, 0.0608, 0.3065], ["B", 0.8976, 0.9722, 0.9623], ["O", 0.7323, 0.3593, 0.6317], ["Ca", 0.3999, 0.2777, 0.784], ["O", 0.6837, 0.521, 0.804], ["O", 0.351, 0.9149, 0.4255], ["Ca", 0.4408, 0.8577, 0.0488], ["B", 0.8426, 0.4791, 0.3017], ["O", 0.0569, 0.3333, 0.0607], ["O", 0.2707, 0.5324, 0.6357], ["O", 0.0671, 0.9404, 0.7333], ["O", 0.6304, 0.819, 0.6498], ["O", 0.429, 0.1648, 0.6262], ["O", 0.4083, 0.6718, 0.0724], ["O", 0.1589, 0.5353, 0.7869], ["B", 0.3334, 0.821, 0.8044], ["Ca", 0.2036, 0.9923, 0.8705], ["O", 0.1468, 0.3901, 0.649], ["O", 0.5745, 0.2985, 0.1637], ["O", 0.453, 0.555, 0.6136], ["O", 0.4164, 0.3569, 0.9772], ["Ca", 0.5391, 0.466, 0.8895], ["O", 0.3591, 0.2047, 0.4427], ["Ca", 0.9204, 0.7291, 0.2743], ["O", 0.926, 0.1253, 0.361], ["Ca", 0.6344, 0.5278, 0.613], ["B", 0.8678, 0.9429, 0.1555], ["Ca", 0.4431, 0.5609, 0.4229], ["O", 0.1268, 0.1648, 0.8733], ["Ca", 0.6123, 0.1931, 0.6478], ["Ca", 0.4196, 0.9841, 0.6099], ["O", 0.3371, 0.7221, 0.4162], ["B", 0.2245, 0.209, 0.8897], ["O", 0.8134, 0.5784, 0.2721], ["O", 0.6705, 0.4009, 0.0259], ["O", 0.2723, 0.4788, 0.0093], ["O", 0.1616, 0.661, 0.1828], ["O", 0.9731, 0.6423, 0.1194], ["O", 0.347, 0.4381, 0.3213], ["O", 0.355, 0.7154, 0.7806], ["Ca", 0.812, 0.5371, 0.0786], ["O", 0.468, 0.8157, 0.5394], ["B", 0.7046, 0.8719, 0.2309], ["B", 0.2129, 0.9808, 0.1474], ["B", 0.0812, 0.6446, 0.1005], ["Ca", 0.4248, 0.1869, 0.0643], ["O", 0.4841, 0.616, 0.2448], ["O", 0.8581, 0.5061, 0.8978], ["O", 0.5902, 0.787, 0.9704], ["B", 0.0765, 0.8957, 0.6377], ["Ca", 0.9343, 0.7007, 0.9359], ["O", 0.8291, 0.4015, 0.2089], ["B", 0.823, 0.1415, 0.3413], ["O", 0.745, 0.7897, 0.2855], ["O", 0.612, 0.2043, 0.4436], ["B", 0.3137, 0.3884, 0.9658], ["O", 0.7593, 0.9379, 0.1641], ["O", 0.0349, 0.9316, 0.5313], ["O", 0.8747, 0.4465, 0.4006], ["B", 0.6222, 0.3504, 0.0962], ["Ca", 0.2344, 0.3005, 0.3178], ["O", 0.3958, 0.466, 0.7729], ["B", 0.5692, 0.7699, 0.5612], ["O", 0.151, 0.2832, 0.4811], ["O", 0.7386, 0.0818, 0.3717], ["Ca", 0.2272, 0.8092, 0.2811], ["O", 0.5546, 0.0722, 0.3056], ["O", 0.1763, 0.0075, 0.2519], ["Ca", 0.7211, 0.804, 0.8403], ["O", 0.9247, 0.0524, 0.8979], ["Ca", 0.0344, 0.1399, 0.0244], ["Ca", 0.9844, 0.304, 0.4297], ["Ca", 0.7448, 0.3469, 0.8336], ["O", 0.7565, 0.9474, 0.7238], ["B", 0.3793, 0.5157, 0.6773], ["O", 0.3032, 0.917, 0.1577], ["O", 0.1218, 0.7965, 0.5946], ["B", 0.6465, 0.7117, 0.0244], ["B", 0.0786, 0.8328, 0.4925], ["O", 0.9212, 0.2497, 0.1513], ["O", 0.8762, 0.8683, 0.9322], ["O", 0.5957, 0.0089, 0.6271], ["Ca", 0.9011, 0.0532, 0.7228], ["O", 0.1661, 0.0157, 0.0522], ["O", 0.0619, 0.3422, 0.2618], ["O", 0.5754, 0.3003, 0.8004], ["O", 0.8685, 0.2598, 0.5481], ["O", 0.5055, 0.0279, 0.1177], ["Ca", 0.2943, 0.7127, 0.6099]]}, "run_times": ["r²SCAN and HSE06 on the channel's crystal in our DFT code (4 atoms): 11 s on 16 vCPUs (Intel Xeon).", "melt, quench and vibrations of the glass with PET-MAD, 6 runs (126 atoms): 2,785 to 2,914 s each on 4 vCPUs (AMD EPYC).", "r²SCAN relaxation of the glass in our DFT code, 6 runs (126 atoms): 351 to 1,269 s each on 16 vCPUs (AMD EPYC).", "levels of the glass in our DFT code, once with HSE06 and twice with dielectric-dependent PBE0, 6 runs (126 atoms): 346 to 601 s each on 16 vCPUs (AMD EPYC, Intel Xeon).", "melt and quench of the insulator on the channel with PET-MAD, 10 runs (303 atoms): 808 to 1,700 s each on 16 vCPUs (AMD EPYC, Intel Xeon).", "r²SCAN relaxation of the stack in our DFT code, 10 runs (393 atoms): 502 to 1,156 s each on 16 vCPUs (AMD EPYC, Intel Xeon)."]}